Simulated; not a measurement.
{"formula": "CsSc(SeO3)2", "space_group": "Pnma", "property": "relaxed structure and ground state", "method": {"name": "PBE", "program": "dft", "in_general": "The crystal is relaxed with density functional theory in a plane-wave PAW code, using PBE, a GGA functional, with spin. DFT starts from a learned potential's guess (PET-MAD or PET-OMat) where that lies near the starting structure, and from the starting structure too where the guess goes far. A few collinear magnetic orders are tried wherever a moment survives, and the relaxation keeps the starting symmetry unless such an order lowers it. All this is at 0 K, for perfectly ordered crystals, without zero-point energy, spin–orbit coupling, a Hubbard U or long-range dispersion forces."}, "values": {"volume_Å3_per_atom": 18.49, "density_g_per_cm3": 3.88, "formation_energy_eV_per_atom": -1.748, "band_gap_eV": 4.22, "least_direct_gap_eV": 4.22, "magnetic_order": "none"}, "structure": {"cell": {"a": 18.101, "b": 5.68, "c": 7.193}, "sites": [["Cs", "4c", 0.0996, 0.25, 0.1241], ["Sc", "4c", 0.3696, 0.25, 0.1291], ["Se", "4c", 0.0332, 0.25, 0.6048], ["Se", "4c", 0.2473, 0.25, 0.5541], ["O", "4c", 0.3096, 0.25, 0.374], ["O", "4c", 0.438, 0.25, 0.8796], ["O", "8d", 0.0562, 0.0127, 0.7437], ["O", "8d", 0.1919, 0.0156, 0.4961]], "relaxed_in": "PBE", "starting_structure": "a measured one from the Crystallography Open Database", "before_relaxation": {"space_group": "Pnma", "cell": {"a": 17.48, "b": 5.604, "c": 6.992}, "sites": [["Cs", "4c", 0.1062, 0.25, 0.1306], ["Sc", "4c", 0.3698, 0.25, 0.1471], ["Se", "4c", 0.0311, 0.25, 0.6101], ["Se", "4c", 0.2518, 0.25, 0.5848], ["O", "4c", 0.3151, 0.25, 0.407], ["O", "4c", 0.4344, 0.25, 0.8851], ["O", "8d", 0.0524, 0.0128, 0.7529], ["O", "8d", 0.1965, 0.0184, 0.5241]]}}, "measured": ["Measured at 298 K: a = 17.480 Å, b = 5.604 Å and c = 6.992 Å (Song and Ok, Inorganic Chemistry, 2015; COD 4342921). The relaxed volume is 8.0% larger. In the measured cell, the relaxed fractional coordinates put every atom within 0.25 Å of its measured place."], "notes_on_the_results": {"notes": ["Relaxed CsSc(SeO₃)₂: space group Pnma, 40 atoms in the primitive cell, 18.49 Å³ per atom, 3.88 g/cm³", "Neighbours: Cs has 10 O at 3.15 to 3.74 Å and 1 Se at 3.66 Å [3 more Se at 3.92 to 4.00 Å]. Sc has 6 O at 2.07 to 2.18 Å [ScO₆ octahedron, angles 86 to 96°]. Se1 has 3 O at 1.73 Å and 1 Cs at 3.66 Å. Se2 has 3 O at 1.72 Å [SeO₃ trigonal pyramid]. O1 and O2 have 1 Se at 1.72 to 1.73 Å, 1 Sc at 2.07 to 2.18 Å (Se–O–Sc 121 to 171°) and 2 Cs at 3.45 to 3.74 Å. O3 has 1 Se at 1.73 Å, 1 Sc at 2.17 Å (Se–O–Sc 118°) and 2 Cs at 3.15 and 3.33 Å. O4 has 1 Se at 1.72 Å, 1 Sc at 2.11 Å (Se–O–Sc 139°) and 1 Cs at 3.42 Å.", "Formation energy: −1.748 eV per atom, from bcc Cs (space group Im-3m), hcp Sc (space group P6_3/mmc), trigonal Se (space group P3_121) and O₂ molecules.", "Magnetism: no moments survive from a start with parallel spins.", "Band gap (PBE): 4.22 eV, direct, at Γ. The conduction bands are as low at a point near k = (0, 0, 0.21), to within 0.01 eV. Here k is in the reciprocal axes of the conventional cell."]}, "run_times": {"this_calculation": ["The learned potential PET-MAD, first guess at the structure, which DFT may not use (40 atoms): 14 s on 4 vCPUs (AMD EPYC).", "PBE single point, 2 runs (40 atoms): 53 s (48 k-points) and 99 s (16 k-points, spin-polarised) on 4 vCPUs (Intel Xeon).", "PBE relaxation (40 atoms, 16 k-points, 7 steps): 14 s on 16 vCPUs (AMD EPYC).", "PBE single point with band energies, 3 runs (40 atoms, 12 k-points): from 12 s (bands at 22 k-points) to 19 s (bands at 33 k-points) on 16 vCPUs (AMD EPYC), summing to 44 s.", "PBE single point with band energies (40 atoms, 12 k-points, bands at 10 k-points): 30 s on 4 vCPUs (Intel Xeon).", "Together these used 29 vCPU-minutes."]}}